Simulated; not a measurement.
{"formula": "TbNiB4", "space_group": "I4/mmm", "property": "relaxed structure and formation energy", "method": {"name": "r²SCAN", "program": "our DFT code", "known_error": "On compounds of trivalent lanthanides with 4f in the core in our tests, it missed measured volumes by 1.5% and five formation enthalpies by 0.1 eV per atom on average. Its competing phases and elements may have used one too. Put on one zero, their energies agreed within 0.13 meV per atom in nine of ten, but about one magnetic run in fifty ended in another state."}, "notes": ["A learned potential took the relaxation's first steps, and DFT finished it. No distortion of lower symmetry was looked for, except any that an order of spins or orbitals brings, so the crystal may be unstable against one.", "The hull is built from a list of measured and predicted phases of these elements, in the same method. Most of those were relaxed by a learned potential and then loosely by DFT, which in a few left the potential's cell as it was.", "The states at the Fermi level are averaged over about 0.1 eV.", "A label such as Tb1 counts that element's sites, in the structure's order.", "Tb is calculated as trivalent, with its 4f electrons held in the core, so their moment and levels are left out. Its PAW file is pslibrary's, regenerated with an added f projector that was set by agreement with VASP.", "Holding 4f in the core leaves false steps in formation energy from one lanthanide to the next. The energy above the hull mostly cancels these steps. A frozen 4f shell overstates the lanthanides' contraction. In our r²SCAN tests against measured cells, insulators' volumes were typically 2% too large with Pr or Nd and 1 to 2% too small with Dy to Tm, against 0.5% too large with Y, La or Lu."], "structure": {"cell": {"a": 7.521, "c": 8.512}, "sites": [["Tb", "4d", 0, 0.5, 0.25], ["Tb", "4e", 0, 0, 0.2958], ["Ni", "8i", 0.2273, 0, 0], ["B", "16l", 0.2236, 0.388, 0], ["B", "16m", 0.2331, 0.2331, 0.1524]], "relaxed_in": "r²SCAN", "before_relaxation": {"source": "a calculated one from the Materials Project", "space_group": "I4/mmm", "cell": {"a": 7.522, "c": 8.514}, "sites": [["Tb", "4d", 0, 0.5, 0.25], ["Tb", "4e", 0, 0, 0.2958], ["Ni", "8i", 0.2272, 0, 0], ["B", "16l", 0.2236, 0.3881, 0], ["B", "16m", 0.2332, 0.2332, 0.1524]]}}, "values": {"formation_energy_eV_per_atom": -0.645, "energy_above_hull_meV_per_atom": 0, "band_gap_eV": 0.0, "states_at_fermi_level_per_eV_per_atom": 0.28, "unenhanced_sommerfeld_coefficient_mJ_per_K2_per_mol_of_atoms": 0.66, "density_g_per_cm3": 7.2, "volume_Å3_per_atom": 10.03, "magnetic_order_without_4f_moments": "none", "dimensions_of_bonding": 3, "is_polar": false, "nearest_neighbours_Å": {"B–B": 1.68, "Ni–B": 2.07, "Tb–B": 2.76}, "neighbours": {"Tb1": "16 B (8 at 2.79 and 8 at 2.84 Å) and 4 Ni at 2.96 Å", "Tb2": "16 B (4 at 2.76, 8 at 2.84 and 4 at 2.87 Å), 4 Ni at 3.04 Å and 1 Tb at 3.48 Å", "Ni": "6 B (2 at 2.07 and 4 at 2.18 Å), 2 Ni at 2.42 Å and 4 Tb (2 at 2.96 and 2 at 3.04 Å) [2 more B at 2.92 Å]", "B1": "4 B (1 at 1.68, 2 at 1.74 and 1 at 1.75 Å), 1 Ni at 2.07 Å and 4 Tb at 2.84 Å", "B2": "3 B (1 at 1.70 and 2 at 1.74 Å), 2 Ni at 2.18 Å and 4 Tb (1 at 2.76, 2 at 2.79 and 1 at 2.87 Å)"}, "lowest_mixture_of_other_formulas": [{"formula": "TbB4", "space_group": "P4/mbm", "share_of_atoms": 0.513, "formation_energy_eV_per_atom": -0.677, "structure_is_from": "the Materials Project"}, {"formula": "TbNi12B6", "space_group": "R-3m", "share_of_atoms": 0.244, "formation_energy_eV_per_atom": -0.403, "structure_is_from": "the Materials Project"}, {"formula": "Tb4NiB14", "space_group": "P4/mnc", "share_of_atoms": 0.244, "formation_energy_eV_per_atom": -0.686, "structure_is_by_analogy": true}], "energy_above_that_mixture_meV_per_atom": -32}, "notes_on_the_results": {"notes": ["The formation energy is relative to hcp Tb (taken without spin, though weak 5d moments would lower it by about 20 meV per atom), ferromagnetic fcc Ni and α-rhombohedral B.", "Learned potentials relaxed some other structures of this formula and put them higher, and DFT didn't calculate them. The nearest is in space group Pbam, and is estimated to lie about 90 meV per atom higher.", "The relaxed crystal is itself among the listed phases, one from the Materials Project, and the Materials Project or the COD lists a sample in its space group.", "No lower state came from starting with parallel or opposed spins."]}, "run_times": {"relaxation_and_ground_state": ["The learned potential PET-OMat, first guess at the structure, which DFT may not use (24 atoms): 14 s on 4 vCPUs (Intel Xeon).", "Our DFT code, r²SCAN single point, 3 runs (24 atoms): from 10 s (128 k-points, light settings) to 25 s (45 k-points, spin-polarised) on 4 vCPUs (AMD EPYC), summing to 47 s.", "Our DFT code, r²SCAN single point, 9 runs: from 9 s (24 atoms, 5×5×5 k-mesh, spin-polarised, light settings) to 26 s (48 atoms, 64 k-points, spin-polarised, light settings) on 16 vCPUs (AMD EPYC), summing to 2.4 min.", "Our DFT code, r²SCAN relaxation (24 atoms, 192 k-points, 6 steps): 11 s on 16 vCPUs (AMD EPYC).", "Our DFT code, r²SCAN single point with band energies (24 atoms, 192 k-points, bands at 106 k-points): 17 s on 16 vCPUs (AMD EPYC).", "Together these used 49 vCPU-minutes."]}}